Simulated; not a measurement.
{"formula": "Sr10O(PO4)6", "space_group": "P3", "property": "band gap", "method": {"name": "HSE06, without phonons or spin–orbit coupling, but for the values that name the coupling", "program": "dft", "known_error": "In our tests on crystals other than halides to which it gave 4 to 6 eV, HSE06 missed 14 measured band gaps by 0.4 eV on average, nearly always too narrow, and 28 edges of absorption by as much, either way."}, "values": {"band_gap_eV": 4.26, "gap_type": "direct", "valence_top_at": "Γ", "conduction_bottom_at": "Γ", "least_direct_gap_eV": 4.26, "band_gap_with_spin_orbit_eV": 4.26}, "structure": {"cell": {"a": 9.744, "c": 7.264}, "sites": [["Sr", "1a", 0, 0, 0], ["Sr", "1a", 0, 0, 0.4913], ["Sr", "1b", "1/3", "2/3", 0.0292], ["Sr", "1b", "1/3", "2/3", 0.5213], ["Sr", "3d", 0.4107, 0.3492, 0.7672], ["Sr", "3d", 0.4299, 0.1086, 0.2547], ["P", "3d", 0.027, 0.3039, 0.7613], ["P", "3d", 0.0727, 0.7083, 0.2644], ["O", "1c", "2/3", "1/3", 0.164], ["O", "3d", 0.038, 0.611, 0.0851], ["O", "3d", 0.0954, 0.8799, 0.7281], ["O", "3d", 0.1448, 0.4837, 0.7727], ["O", "3d", 0.1833, 0.1831, 0.254], ["O", "3d", 0.1952, 0.4496, 0.2867], ["O", "3d", 0.3054, 0.0687, 0.94], ["O", "3d", 0.3649, 0.0951, 0.6074], ["O", "3d", 0.4063, 0.4075, 0.4288]], "relaxed_in": "r²SCAN", "starting_structure": "a calculated one from the Materials Project"}, "ground_state": {"method": "r²SCAN", "program": "dft", "energy_above_hull_meV_per_atom": 14, "band_gap_eV": 3.25, "magnetic_order": "none"}, "notes_on_the_results": {"notes": ["Spin–orbit coupling doesn't change the gap in r²SCAN on this structure, and so is taken not to change HSE06's."]}, "run_times": {"this_property": ["HSE06 single point with band energies (41 atoms, 9 k-points, bands at 3 k-points): 47 s on 16 vCPUs (AMD EPYC).", "r²SCAN+SOC single point with band energies (41 atoms, 18 k-points, with a search for the band edges over many further k-points): 2.3 min on 16 vCPUs (AMD EPYC).", "Together these used 49 vCPU-minutes.", "Of these, the runs added for a study of the band edges with spin–orbit coupling (methods run: r²SCAN+SOC) used 36 vCPU-minutes.", "A calculation may also rest on runs that weren't added for it."]}}